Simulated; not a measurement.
{"formula": "Pd8Zn2As", "space_group": "Immm", "property": "orbital make-up of the electronic states", "method": {"name": "r²SCAN, with Löwdin's projections of the states", "program": "our DFT code", "known_error": "In our tests on 61 crystals, our DFT code and VASP agreed within 0.05 eV on a centre and 1 point on a share nine times in ten, but another choice of orbitals often changes a share by 10 to 60% of itself, and typically moves a centre by 0.1 eV, or by 0.3 for an early metal's d and 0.7 for a metal's p."}, "notes": ["Our DFT code projects the states on free atoms' orbitals, made orthogonal by Löwdin's method, and our own script averages over energy, so counts and shares are approximate.", "A shell's centre is the mean energy of the middle 80% of its filled states, over all its element's atoms, and its marks are the means around their 10% and 90% points. Its count includes its share of the bonds, so a formally empty shell has one too.", "In our tests against measurement (in arXiv:1505.05245 and arXiv:2007.11150), r²SCAN put the d states of Zn and Cd 1.6 to 3.2 eV too high.", "Energies are from the Fermi level, and states are counted down to −12 eV, or −17 for Zn 3d, As 4s and As 4p. A shell may have gaps between its marks, so its centre is a mean and needn't be a level. Weight in a distant band can pull a mark far out, and the centre too.", "Densities of states are of both spins, and are converged to about 5%, except beside narrow peaks and in dips. Those at the Fermi level are averaged over about 0.1 eV, so beside a steep edge they take in its tail.", "The rest of the states lies in shells that aren't named, such as most elements' outer s, or in no orbital, as between the atoms. Most metals' empty p shells aren't projected on, so their neighbours' counts and shares take in part of that weight."], "values": {"filled_shells": {"Pd 4d": {"electrons_per_atom": 9.4, "centre_eV": -2.71, "lower_mark_eV": -4.8, "upper_mark_eV": -0.9}, "Zn 3d": {"electrons_per_atom": 10.0, "centre_eV": -6.98, "lower_mark_eV": -7.1, "upper_mark_eV": -6.4}, "As 4s": {"electrons_per_atom": 1.6, "centre_eV": -12.18, "lower_mark_eV": -12.8, "upper_mark_eV": -4.7}, "As 4p": {"electrons_per_atom": 3.3, "centre_eV": -4.95, "lower_mark_eV": -6.4, "upper_mark_eV": -1.0}}, "states_at_the_fermi_level_per_eV_per_atom": 0.33, "mean_states_per_eV_per_atom_in_ranges_from_the_fermi_level": {"−1.5 to 0 eV": 1.14, "−0.3 to 0 eV": 0.36, "0 to 0.3 eV": 0.3, "0 to 1.5 eV": 0.32}, "shares_at_the_fermi_level_percent": {"Pd 4d": 58, "As 4p": 13, "As 4s": 1, "the rest": 28}, "states_at_the_fermi_level_per_eV_per_atom_of_its_element": {"Pd 4d": 0.26, "Zn 3d": 0.008, "As 4s": 0.049, "As 4p": 0.46}}, "structure": {"cell": {"a": 4.407, "b": 5.676, "c": 13.282}, "sites": [["Pd", "4g", 0, 0.258, 0], ["Pd", "4i", 0, 0, 0.1822], ["Pd", "8l", 0, 0.239, 0.3576], ["Zn", "4j", 0.5, 0, 0.3155], ["As", "2b", 0, 0.5, 0.5]], "relaxed_in": "r²SCAN", "starting_structure": "a calculated one from the Alexandria database"}, "ground_state": {"method": "r²SCAN", "program": "our DFT code", "energy_above_hull_meV_per_atom": 48, "magnetic_order": "none"}, "notes_on_the_results": {"notes": ["Within 1.5 eV of the Fermi level the density of states, per eV and atom and averaged over about 0.1 eV, is highest (1.95) at −1.20 eV. Within 1.5 eV of the Fermi level it is lowest (0.24) at +1.30 eV."]}, "run_times": {"this_property": ["Our DFT code, r²SCAN single point with density of states (11 atoms, 9×9×9 k-mesh, 16×16×16 k-mesh for the density of states): 52 s on 16 vCPUs (AMD EPYC)."]}}